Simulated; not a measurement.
{"formula": "NdFeO3", "space_group": "Pnma", "property": "a lanthanide's 4f levels, the gap with them, and whether a valence holds", "method": {"name": "r²SCAN+U on the 4f shell, starting from the crystal as relaxed in r²SCAN+U (U = 2.5 eV on Fe)", "program": "our DFT code", "settings": {"U": 5, "valence": 3}, "run_in": "r²SCAN+U, with Nd³⁺ and U = 5 eV", "in_general": "The crystal is recalculated, unmoved, with U on the 4f electrons, their spins usually parallel, without spin–orbit coupling or multiplets. Gaps are mostly too narrow: at U = 5 eV, EuO gets 0.3 eV in its measured cell, against 0.9 measured (Steeneken, arXiv:1203.6771), and less if relaxed without U. Trivalent ions' 4f levels lie too low against anions' states (empty ones by 1.5–2.5 eV in four oxides), widening Ce³⁺'s gaps. Our DFT code or VASP gives the states and their weights on the 4f shell, and our own scripts steer the shell to its valence and read the levels from those weights.", "caveats": ["This method tends to put a trivalent ion's 4f levels too low against an anion's states. At U = 5 eV, measured gaps put that error at 1.5 to 2.5 eV for the empty levels of four oxides. Filled levels seem at least as far off, and the error may be different beside other anions.", "The U of 5 eV was chosen here among published values, partly by the measured gaps of the lanthanides' sesquioxides, which may have included this crystal.", "Our PAW files hold the 4f electrons of Nd in the core, as those of a trivalent ion, so its 4f moments and levels are left out unless a method treats that shell by name."]}, "notes": ["Which orbitals are filled was chosen by a search in PBEsol+U, which doesn't prove that no filling is lower."], "values": {"band_gap_with_the_4f_electrons_by_r²SCAN+U_in_eV": 2.68, "position_of_the_highest_filled_4f_level_by_r²SCAN+U_in_eV": -3.0, "position_of_the_lowest_empty_4f_level_by_r²SCAN+U_in_eV": 4.1, "whether_the_4f_shell_keeps_its_valence_in_r²SCAN+U": true}, "structure": {"cell": {"a": 5.62, "b": 7.786, "c": 5.458}, "sites": [["Nd", "4c", 0.0526, 0.25, 0.4872], ["Fe", "4a", 0, 0, 0], ["O", "4c", 0.4758, 0.25, 0.5879], ["O", "8d", 0.2065, 0.5468, 0.7064]], "relaxed_in": "r²SCAN+U (U = 2.5 eV on Fe)", "starting_structure": "a measured one from the Crystallography Open Database"}, "notes_on_the_results": {"notes": ["4f levels: our DFT code calculated the crystal again in r²SCAN+U, with U − J = 5 eV on Nd's 4f electrons, which are in the valence, without spin–orbit coupling and without moving an atom. It started Nd as Nd³⁺, 4f³, with all 4f spins parallel.", "The ground state's U of 2.5 eV on Fe is kept.", "The shell keeps that count. Its empty orbitals take 0.15 electrons more, by mixing with the neighbours' states.", "The highest filled 4f level is centred 3.0 eV below the top of the filled states that are less than half 4f, and the lowest empty one 4.1 eV above that top. This method tends to put a trivalent ion's 4f levels too low against an anion's states. At U = 5 eV, measured gaps put that error at 1.5 to 2.5 eV for the empty levels of four oxides. Filled levels seem at least as far off, and the error may be different beside other anions.", "Band gap with the 4f electrons: 2.68 eV, from states that are 0% 4f to states that are 1% 4f.", "The spin moment on Nd is 2.90 μB, and the net spin moment 3.00 μB per formula unit. By Hund's rules the free ion has an orbital moment too, which is left out here, and which opposes the spin, for J = 9/2 and gJ = 3.27 μB."]}, "run_times": {"this_calculation": ["Our DFT code, r²SCAN+U ground state and band edges, after a search of 4f occupations in PBEsol+U (20 atoms, 24 k-points, spin-polarised): 2.6 min on 16 vCPUs (AMD EPYC)."]}}